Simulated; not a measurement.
{"formula": "Ba3Sr4O7", "space_group": "Immm", "property": "point defect", "of": {"defect": "Er on Sr's site", "site": ["Sr", "4i", 0, 0, 0.4282]}, "method": {"name": "r²SCAN supercell at one k-point, searched from several starting structures in PBEsol, corrected for its size, and set against HSE06's band edges, with the 4f electrons of Er held in the core, as many as Er³⁺ has", "program": "VASP 6.6.1, with our DFT code for the band edges and the permittivity, and pydefect 0.10.1 for the correction", "known_error": "This sort of defect wasn't checked systematically, but donors' levels deeper than 0.1 eV were 0.4 eV from measured ones on average, and anion vacancies' 0.6 eV; any level at which the 4f shell of Er gains or loses an electron is missing, and so is any charge that needs one; formation energies were 0.5 eV off for Schottky and Frenkel pairs, nearly all in halides, and a like calculation of neutral oxygen vacancies was 0.8 eV off."}, "notes": ["Charges from +1 to −1 were calculated, in a supercell of 84 atoms whose images lie 11.3 Å apart. There, at one mean-value k-point, away from Γ, VASP relaxed eleven defect structures with PBEsol, and then, with r²SCAN, the best at each charge that the defect held. A relaxation stops, often at its first step in the second functional, once it is predicted to gain under 4 meV more in the first or 8 meV in the second, and that gain is counted. One that runs out of steps may have up to 50 meV left. The size correction (after Kumagai and Oba) uses a static permittivity of 28 to 43 by axis. Of two sites it is on the one that is lowest at a charge of +1, by 0.02 eV in PBEsol. Its other charges were started only there, and on another site its levels may differ.", "The remaining notes are on the crystal's structure and ground state.", "The gap in r²SCAN is typically 20 to 30% too narrow, by our tests."], "caution": "Some of these results are doubtful; see the notes after them.", "values": {"host_band_gap_eV": 3.86, "stable_charges": [1, 0], "transition_levels": [{"charges": "+1/0", "above_valence_band_eV": 3.85, "below_conduction_band_eV": 0.0, "kind": "shallow donor"}], "formation_energy_with_fermi_level_at_valence_band_top_eV": {"+1": -2.9, "0": 0.95}, "formation_energy_with_fermi_level_in_mid_gap_eV": -0.98, "growth_for_these_energies": {"favours_the_defect": "most", "chemical_potentials_from_elements_at_0_K_eV": {"Er": -1.85, "Sr": -0.49}, "in_equilibrium_with": ["the phases into which the crystal would decompose, in its place", "solid BaO from the Materials Project", "solid SrO from the Materials Project", "solid Ba₂O from our own calculations", "solid BaEr₂O₄ from the Materials Project"]}}, "structure": {"cell": {"a": 3.763, "b": 5.336, "c": 26.466}, "sites": [["Ba", "2a", 0, 0, 0], ["Ba", "4i", 0, 0, 0.1451], ["Sr", "4i", 0, 0, 0.2852], ["Sr", "4i", 0, 0, 0.4282], ["O", "2d", 0.5, 0, 0.5], ["O", "4j", 0.5, 0, 0.0735], ["O", "4j", 0.5, 0, 0.2221], ["O", "4j", 0.5, 0, 0.3597]], "relaxed_in": "r²SCAN", "starting_structure": "a calculated one from the Materials Project"}, "ground_state": {"method": "r²SCAN", "program": "our DFT code", "energy_above_hull_meV_per_atom": 36, "magnetic_order": "none"}, "notes_on_the_results": {"notes": ["Aligned by the mean electrostatic potential, HSE06's valence-band top lies 0.75 eV below r²SCAN's, and its conduction-band bottom 0.33 eV above r²SCAN's, whose gap is 2.78 eV with the supercell's settings. Unless it is said below, a deep level stays put while those edges move, so its depth changes by that edge's shift.", "The level (+1/0) is shallow: no deeper state of its electron was found by a search that began in PBEsol, and a hydrogen-like model with a calculated band mass of 0.5 free-electron masses binds it by under 0.01 eV.", "At a charge of +1, it has 6 O at 2.30 to 2.36 Å, where Sr had 6 O at 2.61 to 2.67 Å.", "These energies put the crystal 36 meV per atom above its competing phases of other formulas, so it is taken as level with them, which narrows the chemical potentials' range or fixes them.", "The 4f electrons of Er are held in the core, so any band edge, level or trapping that they would bring is left out. At a charge of −1 the extra electrons spread widely from each of the search's usual starting structures that settled in PBEsol, whose conduction band lies too low. So four distorted starting structures were relaxed again at a k-point where that band lies 0.54 eV higher. None gave a settled structure with those electrons localised in the gap. A DX centre isn't ruled out.", "O₂ is taken as no richer than at 1000 K and 1 bar, and all else is at 0 K. With the Fermi level less than 2.90 eV above the valence-band top its energy is below zero, so it would form until it had pushed the Fermi level back.", "Only the nearest neighbours are listed, so longer bonds may be left out. HSE06 often makes so wide a gap too narrow, by a few tenths of an eV or, in the widest, by over 2 eV, so levels may lie further from one edge or both than is given, and one just inside the true gap may be missed. The edges' error also passes into the formation energies of charged states, and of those with a shallow or localised carrier."]}, "run_times": {"this_property": ["Our DFT code, r²SCAN single point (14 atoms, 48 k-points): 7 s on 4 vCPUs (Intel Xeon 6975P-C).", "Our DFT code, HSE06 single point with band energies (14 atoms, 49 k-points, bands at 3 k-points): 86 s on 16 vCPUs (AMD EPYC).", "Our DFT code, r²SCAN single point with band energies (14 atoms, 120 k-points, bands at 4 k-points): 12 s on 4 vCPUs (Intel Xeon 6975P-C).", "Our DFT code, r²SCAN DFPT Γ-point phonons, permittivity and Born charges with their ground state (14 atoms, 49 k-points, further k-points of its own for the field's response): 91 s on 4 vCPUs (Intel Xeon 6975P-C).", "pydefect, finite-size charge corrections, 10 runs: 2 to 3 s each on 4 vCPUs, summing to 22 s.", "Its runs, timed or not, include those on the perfect crystal, and any on an element, but not those behind its hull of competing phases."]}}